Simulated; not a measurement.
{"formula": "Y2Fe14B", "space_group": "P4_2/mnm", "property": "a calculation that gave no result", "of": "relaxed structure and ground state", "method": {"name": "MS2", "program": "VASP 6.6.1", "in_general": "The crystal is relaxed with density functional theory in VASP, a plane-wave PAW code, using MS2, a meta-GGA functional, with spin. DFT starts from a learned potential's guess (PET-MAD or PET-OMat) where that lies near the starting structure, and from the starting structure too where the guess goes far. A few collinear magnetic orders are tried wherever a moment survives, and the relaxation keeps the starting symmetry unless such an order lowers it. All this is at 0 K, for perfectly ordered crystals, without zero-point energy, spin–orbit coupling, a Hubbard U or long-range dispersion forces. VASP gives the energies, forces and stresses, and our own optimiser moves the atoms and the cell, with the stress corrected for the finite cutoff. In our tests, runs on one structure settled in states up to 0.17 eV per atom apart, and volumes were up to 8% too small."}, "notes": ["Its times may leave out other runs that it had begun."], "structure": {"relaxed_in": null, "starting_structure": "a measured one from the Crystallography Open Database", "before_relaxation": {"space_group": "P4_2/mnm", "cell": {"a": 8.758, "c": 12.005}, "sites": [["Y", "4f", 0.143, 0.143, 0], ["Y", "4g", 0.27, 0.73, 0], ["Fe", "4c", 0, 0.5, 0], ["Fe", "4e", 0, 0, 0.385], ["Fe", "8j", 0.182, 0.182, 0.254], ["Fe", "8j", 0.402, 0.402, 0.295], ["Fe", "16k", 0.037, 0.64, 0.176], ["Fe", "16k", 0.067, 0.724, 0.372], ["B", "4f", 0.377, 0.377, 0]]}}, "notes_on_the_results": {"notes": ["It was stopped before it finished."]}, "run_times": {"this_calculation": ["The learned potential PET-OMat, first guess at the structure, which DFT may not use (68 atoms): 11 s on 4 vCPUs (AMD EPYC).", "VASP, MS2 single point (68 atoms, 8 k-points, spin-polarised, light settings): 1.7 h on 16 vCPUs (AMD EPYC).", "The learned potential PET-OMat, finite-difference Hessian to precondition DFT's relaxation (68 atoms): 15 s on 4 vCPUs (AMD EPYC).", "VASP, MS2 relaxation, unfinished (68 atoms, 36 k-points, spin-polarised): 10 h on 32 vCPUs (AMD EPYC).", "Together these used 347 vCPU-hours."]}}